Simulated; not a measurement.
{"formula": "In4Sn3O12", "space_group": "P1", "property": "point defect", "of": {"defect": "Zr on In's site", "site": ["In", "1a", 0, 0, 0]}, "method": {"name": "r²SCAN supercell at one k-point, searched from several starting structures in PBEsol, corrected for its size, and set against HSE06's band edges", "program": "VASP 6.6.1, with our DFT code for the band edges and the permittivity, and pydefect 0.10.1 for the correction", "known_error": "Twenty donors' levels were 0.15 eV from measured ones on average, but the seven deeper than 0.1 eV were 0.4 off and the worst 1.4; formation energies were 0.5 eV off for Schottky and Frenkel pairs, nearly all in halides, and a like calculation of neutral oxygen vacancies was 0.8 eV off."}, "notes": ["O₂ is taken as no richer than at 1000 K and 1 bar, and all else is at 0 K.", "The remaining notes are on the crystal's structure and ground state.", "The gap of an oxide of Zn, Cd, In or tetravalent Sn in r²SCAN is often half the real one."], "caution": "Some of these results are doubtful; see the notes after them.", "values": {"host_band_gap_eV": 2.75, "stable_charges": [1, 0], "further_charges_may_be_stable": true, "transition_levels": [{"charges": "+1/0", "above_valence_band_eV": 2.74, "below_conduction_band_eV": 0.01, "kind": "shallow donor"}], "formation_energy_with_fermi_level_at_valence_band_top_eV": {"+1": -3.21, "0": -0.47}, "formation_energy_with_fermi_level_in_mid_gap_eV": -1.83, "growth_for_these_energies": {"favours_the_defect": "most", "chemical_potentials_from_elements_at_0_K_eV": {"Zr": -5.62, "In": -0.42}, "in_equilibrium_with": ["the phases into which the crystal would decompose, in its place", "elemental Sn", "solid SnO₂ from the Materials Project", "solid ZrO₂ from the Materials Project"]}}, "structure": {"cell": {"a": 6.184, "b": 6.242, "c": 6.273, "alpha": 99.47, "beta": 99.46, "gamma": 99.46}, "sites": [["In", "1a", 0, 0, 0], ["In", "1a", 0.0924, 0.5525, 0.2547], ["In", "1a", 0.5343, 0.2897, 0.18], ["In", "1a", 0.7058, 0.8153, 0.4666], ["Sn", "1a", 0.2558, 0.0831, 0.5444], ["Sn", "1a", 0.3968, 0.6902, 0.8627], ["Sn", "1a", 0.7922, 0.3746, 0.7243], ["O", "1a", 0.0781, 0.5859, 0.9063], ["O", "1a", 0.2159, 0.2647, 0.294], ["O", "1a", 0.3022, 0.7595, 0.5544], ["O", "1a", 0.3403, 0.0032, 0.9568], ["O", "1a", 0.4521, 0.373, 0.7511], ["O", "1a", 0.478, 0.6252, 0.1739], ["O", "1a", 0.574, 0.105, 0.4609], ["O", "1a", 0.7147, 0.7684, 0.8058], ["O", "1a", 0.8106, 0.2736, 0.0248], ["O", "1a", 0.8144, 0.4975, 0.4479], ["O", "1a", 0.9856, 0.1179, 0.6822], ["O", "1a", 0.9841, 0.8667, 0.2874]], "relaxed_in": "r²SCAN", "starting_structure": "a calculated one from the Materials Project"}, "ground_state": {"method": "r²SCAN", "program": "our DFT code", "energy_above_hull_meV_per_atom": 40, "magnetic_order": "none"}, "notes_on_the_results": {"notes": ["Its formation energy is below zero at every Fermi level, so either the crystal takes up this defect in bulk, or a competing phase that would limit it isn't listed.", "Charges from +1 to −1 were calculated, in a supercell of 76 atoms whose images lie 9.5 Å apart. There, at one mean-value k-point, away from Γ, VASP relaxed ten defect structures with PBEsol, and then, with r²SCAN, the best at each charge that the defect held. A relaxation stops, often at its first step in the second functional, once it is predicted to gain under 4 meV more in the first or 8 meV in the second, and that gain is counted. One that runs out of steps may have up to 50 meV left. The size correction (after Kumagai and Oba) uses a static permittivity of 15.9 to 19.7 by axis. Of three sites it is on the one that is lowest at a charge of +1, by 0.01 and 0.12 eV in PBEsol. Its other charges were started only there, and on another site its levels may differ. Of the four sites that In has, only three were calculated.", "Aligned by the mean electrostatic potential, HSE06's valence-band top lies 0.78 eV below r²SCAN's, and its conduction-band bottom 0.17 eV above r²SCAN's, whose gap is 1.80 eV with the supercell's settings. These values leave out spin–orbit coupling, which hardly changes the ground state's gap. Unless it is said below, a deep level stays put while those edges move, so its depth changes by that edge's shift.", "The level (+1/0) is shallow: no deeper state of its electron was found by a search that began in PBEsol, and a hydrogen-like model with a calculated band mass of 0.2 free-electron masses binds it by under 0.01 eV.", "At a charge of +1, it has 7 O at 2.06 to 2.46 Å, where In had 6 O at 2.12 to 2.32 Å.", "These energies put the crystal 40 meV per atom above its competing phases of other formulas, so it is taken as level with them, which narrows the chemical potentials' range or fixes them.", "Where Zr has a partly filled d or f shell, its levels are less sure, since r²SCAN misplaces such a shell. At a charge of −1 the extra electrons spread widely from each of the search's usual starting structures that settled in PBEsol, whose conduction band lies too low. So four distorted starting structures were relaxed again at a k-point where that band lies 0.91 eV higher. None gave a settled structure with those electrons localised in the gap. A DX centre isn't ruled out.", "Only the nearest neighbours are listed, so longer bonds may be left out. HSE06 often makes so wide a gap too narrow, by a few tenths of an eV or, in the widest, by over 2 eV, so levels may lie further from one edge or both than is given, and one just inside the true gap may be missed. The edges' error also passes into the formation energies of charged states, and of those with a shallow or localised carrier.", "Another form of this crystal is 1 meV per atom lower, so this one may be unstable to a distortion that this supercell can't hold."]}, "run_times": {"this_property": ["Our DFT code, r²SCAN single point (19 atoms, 48 k-points): 17 s on 4 vCPUs (AMD EPYC).", "Our DFT code, HSE06 single point with band energies (19 atoms, 48 k-points, bands at 1 k-point): 2.6 min on 16 vCPUs (AMD EPYC).", "Our DFT code, r²SCAN single point with band energies (19 atoms, 100 k-points, bands at 4 k-points): 13 s on 16 vCPUs (AMD EPYC).", "Our DFT code, r²SCAN DFPT Γ-point phonons, permittivity and Born charges with their ground state (19 atoms, 75 k-points, further k-points of its own for the field's response): 5.1 min on 16 vCPUs (AMD EPYC).", "pydefect, finite-size charge corrections, 10 runs: 2 to 3 s each on 4 vCPUs (AMD EPYC), summing to 21 s.", "Its runs, timed or not, include those on the perfect crystal, and any on an element, but not those behind its hull of competing phases."]}}